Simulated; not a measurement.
{"formula": "Co4Rh5", "space_group": "I4/mmm", "property": "Bader charges", "method": {"name": "r²SCAN, with Bader's analysis of the density", "program": "our DFT code", "known_error": "In our tests on over 100 crystals, our DFT code's and VASP's mean charges of an element differed by 0.01 e in the median, and by about 0.3 e at most, in perchlorates, where our DFT code's match a calculation with all the electrons."}, "notes": ["Sites are numbered by element in the order of the structure's list, and are given only where an element's atoms differ by 0.05 e or more.", "A Bader charge is not an oxidation state: in a salt it's usually smaller, and in an alloy it also counts how the atoms share the space.", "Our own script averages the atoms' charges, and gives any maximum of the density on a bond between two like atoms of a non-metal or metalloid to those atoms.", "Electrons between the atoms, as in an electride, count as an atom's unless the density has a maximum there.", "The remaining notes are on the crystal's structure and ground state.", "r²SCAN puts the magnetic metals Cr, Fe and Co too low in energy beside many of their compounds, so one that has been made can seem unstable, most of all where that element is among its competing phases.", "r²SCAN can give a metal moments that are too large, or that the real one lacks, and can choose the wrong order."], "caution": "The crystal's structure or ground state is in some doubt; see the notes after the results.", "values": {"mean_charges_e": {"Co": 0.29, "Rh": -0.23}, "charges_of_unlike_sites_e": {"Rh1": -0.18, "Rh2": -0.24}, "mean_basin_volumes_Å3": {"Co": 10.8, "Rh": 14.5}}, "structure": {"cell": {"a": 7.869, "c": 3.723}, "sites": [["Co", "8i", 0.3408, 0, 0], ["Rh", "2a", 0, 0, 0], ["Rh", "8h", 0.3303, 0.3303, 0]], "relaxed_in": "r²SCAN", "starting_structure": "a calculated one from the Alexandria database"}, "ground_state": {"method": "r²SCAN", "program": "our DFT code", "energy_above_hull_meV_per_atom": 70, "magnetic_order": "ferromagnetic"}, "notes_on_the_results": {"notes": ["The remaining notes are on the crystal's structure and ground state.", "The ground state leaves out spin–orbit coupling, which is strong on Rh, and can change or remove the moments, and with them the order and any gap."]}, "run_times": {"this_property": ["Our DFT code, r²SCAN single point with Bader charges (9 atoms, 1,029 k-points, spin-polarised): 49 s on 16 vCPUs (Intel Xeon)."]}}